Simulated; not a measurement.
{"formula": "La3Zn3Al2", "space_group": "Cmcm", "property": "optical response and colour of a metal", "method": {"name": "r²SCAN", "program": "dft", "known_error": "In our tests on 21 metals, its reflectance near 633 nm missed the measured one by 4 percentage points in the median, but by 19 to 28 in copper, TiN and AuAl₂, and in an earlier test by 38 in VN."}, "notes": ["The spectrum is that of independent particles, without local fields or spin–orbit coupling. The free electrons' damping isn't calculated, but taken as 0.1 eV. The transitions between bands are smeared by 0.1 eV, and their lifetimes, which would smooth peaks and dips, are left out.", "A reflectance is a flat surface's at normal incidence, and the colour is that of its mirror reflection in daylight. They and ε are means over polarisations. The film is free-standing and has that mean ε, and the sunlight is AM1.5G. The sphere is far smaller than the wavelength, and a value for a range is a mean over photon energy.", "r²SCAN misplaces the f levels of La, so the transitions from or to them are unreliable.", "The lowest plasmon is taken as the first energy at which ε₁ rises through zero with an ε₂ under 2, or under 5 if that zero is sharp. The strongest peak of energy loss can lie far higher. Over 8 eV ε₁ often grazes zero, so the plasmon can be many eV wide, and another zero could have counted. Its energy hasn't been tested against measurement."], "values": {"unscreened_plasma_energy_of_free_electrons_eV": 2.34, "least_unscreened_plasma_energy_over_polarisations_eV": 2.19, "polarisation_of_plasmon_and_onset": "along c", "lowest_plasmon_eV": 12.18, "interband_onset_eV": null, "reflectance_percent": {"450 nm": 60, "550 nm": 60, "633 nm": 60, "650 nm": 59}, "permittivity_at_633_nm": {"ε1": -3.0, "ε2": 26}, "interband_ε2": {"0.5 eV": 65, "0.75 eV": 50, "1 eV": 40, "1.25 eV": 32, "1.5 eV": 28, "2 eV": 25, "3 eV": 10, "5 eV": 7.3}, "plasmonic_quality_−ε1/ε2_at_633_nm": 0.12, "colour_CIELAB": {"L*": 82, "a*": 0, "b*": 0, "C*": 0}, "sunlight_absorbed_by_an_opaque_piece_percent": 40, "daylight_through_a_10_nm_film_percent": 20, "width_of_hyperbolic_range_eV": 0.0, "absorption_of_a_small_sphere_in_water_um2_per_um3": {"400 to 700 nm": 16, "700 to 1350 nm": 4.7}, "mean_interband_ε2_from_800_to_2500_nm": 42}, "structure": {"cell": {"a": 4.646, "b": 10.942, "c": 15.176}, "sites": [["La", "4c", 0, 0.1043, 0.25], ["La", "8f", 0, 0.4005, 0.1067], ["Zn", "4c", 0, 0.8083, 0.25], ["Zn", "8f", 0, 0.1149, 0.034], ["Al", "8f", 0, 0.3005, 0.597]], "relaxed_in": "r²SCAN", "starting_structure": "a guess, made by putting other elements into a known structure and scaling its cell"}, "ground_state": {"method": "r²SCAN", "program": "dft", "energy_above_hull_meV_per_atom": 19, "magnetic_order": "none"}, "notes_on_the_results": {"notes": ["The free electrons' plasma energy is 2.34 eV (2.2 along a, 2.2 along b and 2.6 along c). The plasmon is given for light polarised along c, where the crystal conducts best. That polarisation's ε₁ first rises through zero at 0.46 eV, but with an ε₂ of 70 that is too damped to count as a plasmon. The lowest zero that is sharp, or has little loss, is the plasmon at 12.18 eV.", "Up to 8 eV, the mean ε₂ of the transitions between bands has a local peak of 8.7 at 4.4 eV. For light polarised along c, the ε₂ of the transitions between bands is already over 1 at 0.3 eV, the lowest energy that is looked at, so no onset is given. A clear window, in which it stays under 1 just above the plasmon, is looked for only where the plasmon lies under 5 eV.", "At 633 nm, depending on the polarisation, it reflects 56% along a, 61% along b and 62% along c, a contrast of 6 points.", "The absorption of a small sphere of it in water has no strong, clear peak between 0.5 and 5 eV, but rises to 71 μm² per μm³ by 5 eV. The sphere's plasmon needs ε₁ near −3.5 and a small ε₂.", "From 0.65 eV to 1.89 eV, ε₁ is negative for one polarisation and positive for another, and that is the widest of several such stretches. But to count as hyperbolic it has to be larger in size than ε₂ in both, and no such range is 0.05 eV wide. Within that stretch it comes nearest at 1.44 eV, where ε is 3.4 + 28i along a, 0.18 + 30i along b and −3.6 + 29i along c."]}, "run_times": {"this_property": ["r²SCAN single point with independent-particle optics (16 atoms, 160 k-points, 40-point k-mesh for the optics, 255 bands, k·p interpolation between the k-points): 63 s on 16 vCPUs (AMD EPYC)."]}}